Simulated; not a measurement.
{"formula": "C4H4CuO6", "space_group": "P2_12_12", "property": "refractive index and optical absorption", "method": {"name": "r²SCAN+rVV10 by independent particles, moved to HSE06's gap, without excitons, local fields, phonons or spin–orbit coupling", "program": "dft", "known_error": "We have no test on magnets, and in our tests on 54 other crystals with direct gaps over 1.2 eV, it missed the refractive index measured below the gap by 3% on average."}, "notes": ["The onsets share the error of HSE06's gap. In our tests on nine magnetic oxides of copper, HSE06's gap was always wider than the measured one, by 1.4 eV on average.", "The remaining notes are on the crystal's structure and ground state.", "r²SCAN binds monovalent Cu in oxides too weakly against divalent Cu and the metal, by about 0.1 eV for each Cu atom in our test against measurement. So it makes Cu₂O unstable against CuO and Cu, though the real one is stable.", "Without a U, the gap in r²SCAN+rVV10 of a compound with moments on an open d shell can be several times too narrow.", "r²SCAN+rVV10 can choose the wrong magnetic order, or give one to a crystal that really has none."], "caution": "Some of these results are doubtful; see the notes after them.", "structure": {"cell": {"a": 4.928, "b": 11.691, "c": 8.921}, "sites": [["Cu", "4c", 0.0785, 0.2125, 0.2541], ["H", "4c", 0.1567, 0.917, 0.9], ["H", "4c", 0.164, 0.3613, 0.891], ["H", "4c", 0.2213, 0.0515, 0.6227], ["H", "4c", 0.2473, 0.9903, 0.3365], ["C", "4c", 0.0278, 0.9355, 0.9967], ["C", "4c", 0.0965, 0.8435, 0.5393], ["C", "4c", 0.09, 0.0534, 0.524], ["C", "4c", 0.2373, 0.1298, 0.9761], ["O", "4c", 0.1425, 0.6228, 0.1442], ["O", "4c", 0.1599, 0.7847, 0.4259], ["O", "4c", 0.1622, 0.8998, 0.1332], ["O", "4c", 0.1715, 0.687, 0.9105], ["O", "4c", 0.1888, 0.8305, 0.6688], ["O", "4c", 0.2446, 0.0625, 0.3901]], "relaxed_in": "r²SCAN+rVV10", "starting_structure": "a measured one from the Crystallography Open Database"}, "values": {"refractive_index_at_long_wavelengths": 1.68, "electronic_permittivity": 2.82, "refractive_index_at_589_nm": 1.7, "refractive_index_at_589_nm_by_polarisation": {"along a": 1.64, "along b": 1.64, "along c": 1.82}, "birefringence_at_long_wavelengths": 0.166, "birefringence_at_589_nm": 0.179, "abbe_number": 46, "onset_of_direct_absorption_at_1_per_μm_eV": 4.1, "onset_above_band_gap_eV": 0.07, "onset_of_direct_absorption_at_10_per_μm_eV": 5.11, "direct_absorption_at_589_nm_per_μm": 0, "efficiency_of_an_ideal_solar_cell_0.5_μm_thick_by_direct_absorption_percent": 0.0}, "ground_state": {"method": "r²SCAN+rVV10", "program": "dft", "energy_above_hull_meV_per_atom": 160, "magnetic_order": "ferromagnetic", "kind_of_order_is_decided_in_this_method": false}, "notes_on_the_results": {"notes": ["Every transition is moved up by 2.72 eV, which makes the least direct gap 4.06 eV, as in HSE06. The band gap in HSE06 is 4.04 eV, and without phonons nothing is absorbed between the two.", "The transition across r²SCAN+rVV10's least direct gap, at Γ, is forbidden or nearly so: its Kane energy 2|p|²/m is under 0.01 eV. No transition at that point up to 3.0 eV higher has a mean Kane energy of 1 eV.", "The polarisations' onsets lie close together: their spread, from where one reaches 1 per μm to where all do, is 0.02 eV.", "Up to 11 eV, the mean ε₂, smoothed by 0.1 eV, has 5 peaks, of which the lowest in energy and the most prominent are 0.41 at 4.3 eV, 1.2 at 6.5 eV, 2.2 at 9.7 eV and 1.7 at 10.6 eV.", "The shift exceeds the gap that it corrects, so the strength of the absorption near the edge is uncertain. Where that absorption is strong, the index is uncertain too, even at long wavelengths. In a magnet one shift for all transitions is crude, and those within an ion's own shell, which colour many such crystals, are missing. Local fields, which are strong in a molecule or a molecular ion, would lower the index most along its bonds, and can halve the birefringence, though they hardly changed a carbonate's.", "The remaining notes are on the crystal's structure and ground state.", "The magnetic order is undecided, since the lowest states are too close to rank with confidence.", "The gap depends on the order: in r²SCAN+rVV10 and on the same k-points, another state, with opposed spins and no net moment, has a gap that is 0.12 eV wider."]}, "run_times": {"this_property": ["HSE06 single point with band energies (60 atoms, 20 k-points, bands at 6 k-points, spin-polarised): 96 s on 32 vCPUs (AMD EPYC).", "r²SCAN+rVV10 single point with independent-particle optics (60 atoms, 96 k-points, 48-point k-mesh for the optics, 285 bands, k·p interpolation between the k-points, spin-polarised): 2.4 min on 16 vCPUs (AMD EPYC).", "r²SCAN+rVV10 single point with independent-particle optics (60 atoms, 96 k-points, 1 k-point for the optics, 71 empty bands, spin-polarised): 2.8 min on 16 vCPUs (AMD EPYC).", "Together these used 2.2 vCPU-hours."]}}